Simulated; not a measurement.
{"formula": "TaNiIr2", "space_group": "P4/mmm", "property": "Mössbauer parameters", "of": {"nucleus": "193Ir"}, "method": {"name": "r²SCAN", "program": "dft", "known_error": "These runs use the DFT code's usual PAW data, as the ground state did."}, "notes": ["The hyperfine field rests on the calculated magnetic order, leaves out its orbital and dipolar parts, which can be as large, and isn't given as a value. It has hardly been tested at this nucleus, and may be several times off.", "Spin–orbit coupling is left out, which can move the gradients at and beside Ta and Ir. In our tests it moved some heavy elements' by next to nothing, and Bi's in Bi₂Se₃ by over half.", "The gradients are those of the magnetic state, whose order, uneven filling of the orbitals or slight distortion can give a site a gradient or an asymmetry that the structure's symmetry forbids.", "The remaining notes are on the crystal's structure and ground state.", "r²SCAN can give a metal moments that are too large, or that the real one lacks, and can choose the wrong order."], "structure": {"cell": {"a": 3.893, "c": 3.709}, "sites": [["Ta", "1a", 0, 0, 0], ["Ni", "1c", 0.5, 0.5, 0], ["Ir", "2e", 0, 0.5, 0.5]], "relaxed_in": "r²SCAN", "starting_structure": "a calculated one from the Alexandria database"}, "values": {"sites": {"Ir": {"isomer_shift_mm_per_s": 0.72, "quadrupole_splitting_mm_per_s": 2.24, "Vzz_1e21_V_per_m2": 14.4, "asymmetry": 0.23, "Vzz_axis": "along c", "contact_hyperfine_field_T": null}}}, "ground_state": {"method": "r²SCAN", "program": "dft", "energy_above_hull_meV_per_atom": 38, "magnetic_order": "ferromagnetic"}, "notes_on_the_results": {"notes": ["The parameters are for atoms at rest. Velocities are for the γ ray of 73 keV. The splitting has the sign of eQVzz, for the ground level's tabulated quadrupole moment Q of +751 mb (Stone, IAEA, INDC(NDS)-0833, 2021).", "At Ir the calculation gives a contact hyperfine field of −17.9 T, counted as positive along the crystal's net spin moment.", "By Löwdin's projections in the DFT code, Ir's d orbitals hold 7.99 electrons, and dxy + dx²−y² − (dxz + dyz)/2 − dz² is −0.05, with z along the axis of Vzz. These counts move charge from anions to cations, so they compare only between sites with like neighbours, and to about 0.03 electron. A positive imbalance makes Vzz more positive, but uneven p orbitals, which aren't counted, often outweigh it.", "The isomer shift is against Ir metal, from the density at the nucleus by a straight line that is fitted to the measured shifts of 7 sites. So few sites make the known error itself unsure, and five of them are complex ions, which we calculated in salts of our own choice."]}, "run_times": {"this_property": ["r²SCAN single point with electric field gradients (4 atoms, 16,800 k-points, spin-polarised): 54 s on 16 vCPUs (Intel Xeon).", "r²SCAN single point with electric field gradients on a coarser k-mesh as a check (4 atoms, 6,750 k-points, spin-polarised): 2.5 min on 4 vCPUs (Intel Xeon).", "r²SCAN single point (4 atoms, 3,718 k-points, spin-polarised): 80 s on 4 vCPUs (AMD EPYC).", "Together these used 30 vCPU-minutes."]}}